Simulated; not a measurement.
{"formula": "KClO3", "space_group": "P2_1/m", "property": "relaxed structure and formation energy", "method": {"name": "r²SCAN", "program": "dft", "known_error": "On oxides and halides in our tests, it missed measured formation enthalpies by 0.07 eV per atom and volumes by 1% on average. Its competing phases and elements may have used one too. Put on one zero, their energies agreed within 0.13 meV per atom in nine of ten, but about one magnetic run in fifty ended in another state."}, "notes": ["A learned potential took the relaxation's first steps, and DFT finished it. No distortion of lower symmetry was looked for, except any that an order of spins or orbitals brings, so the crystal may be unstable against one.", "The hull is built from a list of measured and predicted phases of these elements, in the same method. Most of those were relaxed by a learned potential and then loosely by DFT, which in a few left the potential's cell as it was.", "A label such as O1 counts that element's sites, in the structure's order.", "The formation energy is relative to bcc K, Cl₂ molecules and O₂ molecules.", "The gap in r²SCAN is typically 20 to 30% too narrow, by our tests."], "caution": "Some of these results are doubtful; see the notes after them.", "structure": {"cell": {"a": 4.657, "b": 5.57, "c": 6.904, "beta": 107.95}, "sites": [["K", "2e", 0.1481, 0.25, 0.2896], ["Cl", "2e", 0.4469, 0.25, 0.8259], ["O", "2e", 0.7829, 0.25, 0.8808], ["O", "4f", 0.3385, 0.0351, 0.6949]], "relaxed_in": "r²SCAN", "before_relaxation": {"source": "a measured one from the Crystallography Open Database", "space_group": "P2_1/m", "cell": {"a": 4.63, "b": 5.568, "c": 6.968, "beta": 108.37}, "sites": [["K", "2e", 0.1469, 0.25, 0.2914], ["Cl", "2e", 0.4465, 0.25, 0.8255], ["O", "2e", 0.7844, 0.25, 0.8835], ["O", "4f", 0.3399, 0.0361, 0.6943]]}}, "values": {"formation_energy_eV_per_atom": -0.807, "energy_above_hull_meV_per_atom": 105, "cohesive_energy_eV_per_atom": 2.94, "band_gap_eV": 5.95, "gap_is_direct": true, "least_direct_gap_eV": 5.95, "density_g_per_cm3": 2.39, "volume_Å3_per_atom": 17.04, "magnetic_order": "none", "dimensions_of_bonding": 3, "is_polar": false, "nearest_neighbours_Å": {"Cl–O": 1.49, "K–O": 2.8}, "neighbours": {"K": "9 O at 2.80 to 3.08 Å", "Cl": "3 O at 1.49 Å", "O1": "1 Cl at 1.49 Å and 3 K (1 at 2.81 and 2 at 3.08 Å)", "O2": "1 Cl at 1.49 Å and 3 K (1 at 2.80, 1 at 2.84 and 1 at 2.92 Å)"}, "lowest_mixture_of_other_formulas": [{"formula": "O2", "space_group": "C2/m", "share_of_atoms": 0.6, "formation_energy_eV_per_atom": -0.028, "structure_is_from": "the Materials Project"}, {"formula": "KCl", "space_group": "Fm-3m", "share_of_atoms": 0.4, "formation_energy_eV_per_atom": -2.238, "structure_is_from": "the Materials Project"}], "energy_above_that_mixture_meV_per_atom": 105}, "measured": ["Measured at an unlisted temperature: a = 4.630 Å, b = 5.568 Å, c = 6.968 Å and β = 108.37° (Acta Crystallographica B 37, 913, 1981; COD 2106873). The relaxed volume is 0.1% smaller. In the measured cell, the relaxed fractional coordinates put every atom within 0.02 Å of its measured place.", "The measured enthalpy of formation is −0.824 eV per atom, at 298 K, from a table of recommended values, taken here to be of the form with space group P2_1/m (assessed by Wagman et al., NBS Technical Note 270-8, 1981).", "The measured heat capacity is 20.06 J/(K·mol of atoms), at 298 K (quoted by the CRC Handbook of Chemistry and Physics, 2000).", "The measured standard entropy is 28.62 J/(K·mol of atoms), at 298 K (quoted by the CRC Handbook of Chemistry and Physics, 2000).", "A measured enthalpy of formation is usually for about 298 K, and from the elements in their standard states. It includes zero-point motion and the heat that the compound and its elements take up from 0 K, which a calculated formation energy leaves out.", "Measured: band gap 8.0 eV (reflection and photoemission yield spectra).", "Measured: density 2320 kg/m³ (298 K).", "Measured: density 2.34 g/cm³ (290 K).", "Measured: density 2.3 g/cm³ (293 K, from specific gravity).", "Measured: formation enthalpy -93.5 kcal/mol (monoclinic, 298 K).", "Measured: formation enthalpy -397.7 kJ/mol (298.15 K, National Bureau of Standards evaluation of thermochemical measurements).", "Measured: formation enthalpy -397.73 kJ/mol (298.15 K).", "Measured: volume 17.05 Å³/atom (diffraction)."], "notes_on_the_results": {"notes": ["Another structure of this formula, one from the Materials Project in space group Pnma, is level with the crystal, and has nearly the same volume.", "The relaxed crystal is itself among the listed phases, one from the Materials Project, and the Materials Project or the COD lists a sample in its space group.", "No moments survive from a start with parallel spins.", "The band gap is direct, at a point near k = (0.5, 0.28, −0.49). The valence bands are as high at a point near k = (0.5, 0.19, −0.5), to within 0.01 eV. Here k is in the reciprocal axes of the conventional cell."]}, "run_times": {"relaxation_and_ground_state": ["r²SCAN single point, 2 runs (10 atoms): 7 s (48 k-points, spin-polarised) and 7 s (216 k-points) on 4 vCPUs (AMD EPYC).", "r²SCAN relaxation (10 atoms, 48 k-points, 7 steps): 11 s on 4 vCPUs (AMD EPYC).", "r²SCAN single point with band energies (10 atoms, 60 k-points, bands at 129 k-points): 7 s on 16 vCPUs (AMD EPYC).", "r²SCAN single point with band energies, 2 runs (10 atoms, 60 k-points): 5 s (bands at 37 k-points) and 5 s (bands at 30 k-points) on 4 vCPUs (AMD EPYC).", "Together these used 4.2 vCPU-minutes."]}}